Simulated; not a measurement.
{"formula": "Y4NiRh", "space_group": "C2/c", "property": "plasma frequency and Fermi velocity", "method": {"name": "r²SCAN", "program": "The DFT code and BoltzTraP2 26.3.1", "known_error": "In our tests on 28 metals, its plasma frequencies missed the measured ones by 13% in the median and were mostly too high, most of all in the magnets Fe and FeSn, at 1.7 and 2.6 times the measured."}, "notes": ["BoltzTraP2 interpolated the bands from 4106 irreducible k-points. The sums over the Fermi surface are at 300 K, without spin–orbit coupling. The plasma frequency is Drude's, unscreened. All electrons are taken to have one mean free path λ, which isn't calculated. Correlations that make electrons heavier are left out."], "structure": {"cell": {"a": 8.857, "b": 13.266, "c": 6.328, "beta": 126.37}, "sites": [["Y", "8f", 0.1371, 0.1811, 0.1098], ["Y", "8f", 0.2037, 0.4383, 0.2679], ["Ni", "4e", 0, 0.9969, 0.25], ["Rh", "4e", 0, 0.6372, 0.25]], "relaxed_in": "r²SCAN", "starting_structure": "a calculated one from the Alexandria database"}, "values": {"plasma_frequency_eV": 2.42, "rms_fermi_velocity_1e5_m_per_s": 2.47, "resistivity_times_mean_free_path_1e-16_ohm_m2": 22.7, "lowest_plasma_frequency_eV": 1.67, "highest_plasma_frequency_eV": 2.83, "resistivity_times_mean_free_path_along_best_axis_1e-16_ohm_m2": 17.6, "resistivity_times_mean_free_path_along_worst_axis_1e-16_ohm_m2": 41.9}, "ground_state": {"method": "r²SCAN", "program": "dft", "energy_above_hull_meV_per_atom": 68, "magnetic_order": "none"}, "notes_on_the_results": {"notes": ["The plasma frequency is 2.83 eV at 5° from the normal to the bc plane, 2.60 at 5° from c and 1.67 along b, with a root mean square of 2.42. On their own k-mesh, these sums have 0.91 states per eV and atom at the Fermi level.", "The resistivity times λ is 17.6 × 10⁻¹⁶ Ω m² at 13° from the normal to the bc plane, 19.4 at 13° from c and 41.9 along b, with a harmonic mean of 22.7."]}, "run_times": {"this_property": ["r²SCAN single point with band energies, 13 runs (12 atoms, 175 k-points): from 14 s (bands at 89 k-points) to 1.9 min (bands at 1,027 k-points) on 16 vCPUs, summing to 8.9 min.", "BoltzTraP2, band interpolation and Boltzmann transport, 4 runs (12 atoms, 9 bands): from 3 s (89 irreducible k-points) to 13 s (1,499 irreducible k-points) on 4 vCPUs (AMD EPYC), summing to 24 s.", "BoltzTraP2, band interpolation and Boltzmann transport (12 atoms, 9 bands, 4,106 irreducible k-points): 38 s on 32 vCPUs (AMD EPYC).", "Together these used 2.7 vCPU-hours."]}}